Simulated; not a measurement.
{"formula": "Y6SeO12", "space_group": "R-3", "property": "point defect", "of": {"defect": "F on O's site", "site": ["O", "18f", 0.0337, 0.2266, 0.4033]}, "method": {"name": "HSE06 supercell at one k-point, with the atoms held where r²SCAN left them after a search in PBEsol, and corrected for its size", "program": "VASP 6.6.1, with our DFT code for the band gap and the permittivities, and pydefect 0.10.1 for the correction"}, "notes": ["Charges from +1 to −1 were calculated, in a supercell of 76 atoms whose images lie 9.7 Å apart. There, at one mean-value k-point, away from Γ, VASP relaxed twelve defect structures with PBEsol, and then, with r²SCAN, the best at each charge that the defect held. A relaxation stops, often at its first step in the second functional, once it is predicted to gain under 4 meV more in the first or 8 meV in the second, and that gain is counted. One that runs out of steps may have up to 50 meV left. The size correction (after Kumagai and Oba) uses a static permittivity of 14.3 to 15.6 by axis. Of two sites it is on the one that is lowest at a charge of +1, by 0.31 eV in PBEsol. Its other charges were started only there, and on another site its levels may differ.", "Only the nearest neighbours are listed, so longer bonds may be left out.", "The remaining notes are on the crystal's structure and ground state.", "The gap in r²SCAN is typically 20 to 30% too narrow, by our tests."], "caution": "Some of these results are doubtful; see the notes after them.", "values": {"host_band_gap_eV": 3.92, "stable_charges": null, "transition_levels": [{"charges": "+1/-1", "above_valence_band_eV": null, "below_conduction_band_eV": null}]}, "structure": {"cell": {"a": 9.664, "c": 9.29}, "sites": [["Y", "18f", 0.045, 0.2554, 0.6456], ["Se", "3a", 0, 0, 0], ["O", "18f", 0.0337, 0.2266, 0.4033], ["O", "18f", 0.0436, 0.1772, 0.8925]], "relaxed_in": "r²SCAN", "starting_structure": "a guess, made by putting other elements into another crystal's structure, and relaxing or resizing it with learned potentials"}, "ground_state": {"method": "r²SCAN", "program": "our DFT code", "energy_above_hull_meV_per_atom": 8, "magnetic_order": "none"}, "notes_on_the_results": {"notes": ["VASP then ran HSE06 on three of the defect's structures and on the perfect cell, with the atoms held. Those are the states that were stable in r²SCAN or might become so, and the hybrid hasn't tested any other charge. The valence-band top is the perfect cell's highest level, moved by r²SCAN's step from its k-point to the true top, and the gap of 3.9 eV is HSE06's by our DFT code.", "The study in r²SCAN has these doubts. At a charge of −1, but for the move of the conduction-band bottom to HSE06's, electrons are bound hardly more deeply than in the perfect crystal, if at all, and may lie on the host. So that charge isn't counted. Whether a charge more negative than +1 is stable isn't known, since that turns on an energy that this method can't give. The hybrid ran only on its structures, so a level beside a charge of −1 isn't settled here either.", "As the Fermi level rises through the gap, the defect's charge seems to go from +1 to −1. (+1/−1) isn't settled, and came out 2.60 eV above the valence-band top and 1.32 eV below the conduction-band bottom. It takes more than one electron at once (negative U), and there the charge 0 lies 0.42 eV higher.", "Counting from the valence-band top, the study from r²SCAN's energies, in the same gap, has (+1/−1) at 2.54 eV. Not all of that study's levels are settled.", "At a charge of +1, it has 4 Y at 2.24 to 2.44 Å and 3 O at 2.62 to 2.67 Å, where O had 4 Y at 2.17 to 2.27 Å and 3 O at 2.69 to 2.72 Å. At a charge of −1, it has 4 Y at 2.27 to 2.41 Å and 4 O at 2.62 to 2.76 Å, where O had 4 Y at 2.17 to 2.27 Å and 3 O at 2.69 to 2.72 Å.", "At a charge of −1, HSE06 leaves a force of 0.7 eV/Å, net of any in the perfect cell, on an atom, so that state might gain up to some tenths of an eV by relaxing.", "HSE06 often makes so wide a gap too narrow, by a few tenths of an eV or, in the widest, by over 2 eV, so levels may lie further from one edge or both than is given, and one just inside the true gap may be missed."], "on_the_method": {"known_error": "Twenty donors' levels were 0.13 eV from measured ones on average, but the eight deeper than 0.1 eV were 0.3 off and the worst 1.2."}}, "run_times": {"this_property": ["Our DFT code, r²SCAN single point (19 atoms, 54 k-points): 7 s on 4 vCPUs (Intel Xeon).", "Our DFT code, HSE06 single point with band energies (19 atoms, 54 k-points, bands at 1 k-point): 68 s on 16 vCPUs (Intel Xeon).", "Our DFT code, r²SCAN single point with band energies (19 atoms, 100 k-points, bands at 4 k-points): 12 s on 4 vCPUs (Intel Xeon).", "Our DFT code, r²SCAN DFPT Γ-point phonons, permittivity and Born charges with their ground state (19 atoms, 81 k-points, further k-points of its own for the field's response): 54 s on 16 vCPUs (AMD EPYC).", "pydefect, finite-size charge corrections, 13 runs: 2 to 4 s each on 4 vCPUs, summing to 39 s.", "Its runs, timed or not, include those on the perfect crystal, and the semilocal search for the defect's structures."]}}